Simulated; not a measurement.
{"formula": "YV6Sn4", "space_group": "R-3m", "property": "altermagnetism and spin splitting", "method": {"name": "r²SCAN", "program": "The DFT code and BoltzTraP2 26.3.1", "known_error": "Its classing of a given order agreed with a second analysis for all 137 antiferromagnets in our tests, and r²SCAN overstated the largest splitting by 40% in the one metal that we set against photoemission (Yang et al., arXiv:2405.12575)."}, "notes": ["The remaining notes are on the crystal's structure and ground state.", "r²SCAN can give a metal moments that are too large, or that the real one lacks, and can choose the wrong order."], "caution": "Some of these results are doubtful; see the notes after them.", "structure": {"cell": {"a": 5.574, "c": 22.106}, "sites": [["Y", "3a", 0, 0, 0], ["V", "18h", 0.1514, 0.8486, 0.4393], ["Sn", "6c", 0, 0, 0.1315], ["Sn", "6c", 0, 0, 0.3292]], "relaxed_in": "r²SCAN", "starting_structure": "a calculated one from the Open Quantum Materials Database"}, "values": {"is_altermagnet": true, "largest_spin_moment_within_a_sphere_μB": 1.33, "wave_type": "d", "mean_splitting_in_the_top_1_eV_of_filled_states_eV": 0.144, "mean_splitting_in_the_bottom_1_eV_of_empty_states_eV": 0.13, "largest_splitting_in_those_filled_states_eV": 0.789, "largest_spin_polarisation_of_a_current_percent": 48, "is_clearly_below_other_sorts_of_order": false, "best_other_order_less_best_altermagnet_meV_per_magnetic_atom": 0.1}, "ground_state": {"method": "r²SCAN", "program": "dft", "energy_above_hull_meV_per_atom": 35, "magnetic_order": "antiferromagnetic", "kind_of_order_is_decided_in_this_method": false}, "notes_on_the_results": {"notes": ["Those differ slightly, which adds to the error of any difference between the runs, and can by itself fail a check.", "In the calculated order, spins are opposed in all of the V–V pairs at 2.53 Å and in all at 3.05 Å. The real crystal's pattern can be another.", "It is an altermagnet, of d-wave type. No translation or inversion takes one spin's atoms to the other's, but a twofold rotation does. So the two spins' bands are split, with a sign that changes across two surfaces through Γ. Of the orders that were searched, the best that isn't an altermagnet lies within 4 meV per magnetic atom of it, which is too close to rank. That compares the best order of each sort on the structure and k-points of the search's rougher runs, and so leaves out what each gains by relaxing. An order that alternates from cell to cell is no altermagnet. For each of the 5 distinct ways to double the cell, the one that is most like this order was also run, with no atom moved from this order's own relaxed structure. The lowest of those, which alternates across the (001) planes, lies 16 meV per magnetic atom higher. The energy that is given for the best other order counts the lowest of the doubled cells too.", "The splittings leave out spin–orbit coupling, and are between each band and the same band of the other spin at its k-point. A mean splitting is over a mesh of 1,009 k-points that is skewed to keep off the planes where symmetry allows no splitting. The largest splitting found in the top 1 eV of the filled states is 0.79 eV, between −0.45 and +0.34 eV from the Fermi level, at a point near k = (0.42, 0, 0.29). Bands are paired in order of energy, which understates a splitting where they cross. By BoltzTraP2, at 300 K and with one relaxation time for both spins, a current is polarised by up to 48%, one way roughly along [1 −2 0] and the other way roughly along [3 2 0]. Here k is in the reciprocal axes of the conventional cell.", "The remaining notes are on the crystal's structure and ground state.", "The magnetic order is undecided, since the lowest states are too close to rank with confidence.", "In its magnetic order, a distortion strains the crystal by up to 1.0% and shifts atoms by up to 0.08 Å, which is averaged out in the structure that is given."]}, "run_times": {"this_property": ["r²SCAN single point with band energies (11 atoms, 450 k-points, bands at 504 k-points, spin-polarised): 68 s on 16 vCPUs (AMD EPYC).", "BoltzTraP2, band interpolation and Boltzmann transport for one spin (11 atoms, 8 bands, 580 irreducible k-points): 5 s on 16 vCPUs (AMD EPYC).", "r²SCAN single point, 5 runs (spin-polarised): from 27 s (11 atoms, 240 k-points) to 1.7 min (22 atoms, 120 k-points) on 16 vCPUs (AMD EPYC), summing to 5.9 min.", "r²SCAN single point (22 atoms, 120 k-points, spin-polarised): 86 s on 16 vCPUs (AMD EPYC).", "Together these used 2.3 vCPU-hours."]}}